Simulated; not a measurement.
{"formula": "CsCl", "space_group": "Pm-3m", "property": "sound speeds, the Debye temperature, and rough estimates of the thermal conductivity", "method": {"name": "Christoffel's equation for sound, starting from the crystal as relaxed in optB88-vdW", "program": "VASP 6.6.1", "run_in": "optB88-vdW", "by_quantity": ["Debye temperature, longitudinal speed of sound, transverse speed of sound: optB88-vdW, from the elastic constants"], "in_general": "The elastic constants, from strained cells in the ground state's own method, give the speeds and the Debye temperature. Cahill's model gives the conductivity of a glass, and Slack's formula a rough one for the crystal, with no scattering calculated and the anharmonicity guessed from Poisson's ratio. In our test on 51 measured crystals, with r²SCAN's elastic constants, Slack's was typically off by a factor of 2.6, either way. The ground state's own program gives the stresses. Our own scripts fit the elastic constants to them, and apply the published formulas."}, "structure": {"cell": {"a": 4.104}, "sites": [["Cs", "1a", 0, 0, 0], ["Cl", "1b", 0.5, 0.5, 0.5]], "relaxed_in": "optB88-vdW", "starting_structure": "a measured one from the Crystallography Open Database"}, "values": {"longitudinal_sound_speed_of_a_polycrystal_in_km/s": 2.99, "shear_sound_speed_of_a_polycrystal_in_km/s": 1.72, "Debye_mean_of_the_sound_speeds_in_km/s": 1.9, "highest_sound_speed_in_any_direction_in_km/s": 3.11, "lowest_sound_speed_in_any_direction_in_km/s": 1.62, "acoustic_impedance_of_a_polycrystal_in_MRayl": 12.1, "Debye_temperature_from_the_elastic_constants_in_K": 174, "least_lattice_thermal_conductivity_at_300_K_by_Cahill's_model_in_W/(m_K)": 0.33, "lattice_thermal_conductivity_at_300_K_by_Slack's_formula_in_W/(m_K)": 4.2}, "notes_on_the_results": {"notes": ["Sound, from the elastic constants by VASP's optB88-vdW: in a polycrystal 2.99 km/s lengthwise and 1.72 in shear, from a bulk modulus of 20.2 GPa, a shear modulus of 11.9 GPa and a density of 4.05 g/cm³. Its acoustic impedance is 12.1 MRayl.", "The three waves' speeds in km/s are 3.11, 1.62 and 1.62 along a. Over all directions they range from 1.62 to 3.11.", "Debye temperature: 174 K, from a mean speed of 1.90 km/s, which is over the single crystal's directions and weights the slowest waves most.", "Cahill's model gives 0.33 W/(m K) at 300 K for the conductivity that its lattice would have as a glass, which is roughly the least that it could have.", "Slack's formula gives 4.2 W/(m K) at 300 K, for 2 atoms in the primitive cell and a Grüneisen parameter of 1.52, which is only guessed from Poisson's ratio, 0.25. No scattering of phonons was calculated."]}, "run_times": {"this_calculation": ["The learned potential PET-OMat, finite-difference Hessian to precondition DFT's relaxation, 2 runs (2 atoms): 1 s each on 4 vCPUs (AMD EPYC).", "VASP, optB88-vdW relaxation in a fixed cell for the elastic constants, 2 runs (2 atoms, 256 k-points, 1 step): 20 to 22 s each on 16 vCPUs (AMD EPYC).", "Together these used 11 vCPU-minutes."]}}